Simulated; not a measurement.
{"formula": "La2CuZn2", "space_group": "C2/m", "property": "Bader charges", "method": {"name": "r²SCAN, with Bader's analysis of the density", "program": "our DFT code", "known_error": "In our tests on over 100 crystals, our DFT code's and VASP's mean charges of an element differed by 0.01 e in the median, and by about 0.3 e at most, in perchlorates, where our DFT code's match a calculation with all the electrons."}, "notes": ["Sites are numbered by element in the order of the structure's list, and are given only where an element's atoms differ by 0.05 e or more.", "A Bader charge is not an oxidation state: in a salt it's usually smaller, and in an alloy it also counts how the atoms share the space.", "Our own script averages the atoms' charges, and gives any maximum of the density on a bond between two like atoms of a non-metal or metalloid to those atoms.", "Electrons between the atoms, as in an electride, count as an atom's unless the density has a maximum there."], "structure": {"cell": {"a": 10.121, "b": 4.656, "c": 11.032, "beta": 116.94}, "sites": [["La", "4i", 0.0172, 0, 0.3377], ["La", "4i", 0.2113, 0, 0.1127], ["Cu", "4i", 0.2735, 0, 0.6482], ["Zn", "4i", 0.3525, 0, 0.4413], ["Zn", "4i", 0.4876, 0, 0.8825]], "relaxed_in": "r²SCAN", "starting_structure": "a calculated one from the Alexandria database"}, "values": {"mean_charges_e": {"La": 1.16, "Cu": -0.75, "Zn": -0.79}, "charges_of_unlike_sites_e": {"La1": 1.26, "La2": 1.07, "Zn1": -0.54, "Zn2": -1.03}, "mean_basin_volumes_Å3": {"La": 25.7, "Cu": 19.5, "Zn": 22.5}}, "ground_state": {"method": "r²SCAN", "program": "our DFT code", "energy_above_hull_meV_per_atom": 18, "magnetic_order": "none"}, "run_times": {"this_property": ["Our DFT code, r²SCAN single point with Bader charges (10 atoms, 450 k-points): 26 s on 16 vCPUs (AMD EPYC)."]}}